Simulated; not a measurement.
{"formula": "SrCo(PO4)2", "space_group": "C2/m", "property": "electric field gradients and quadrupole couplings", "method": {"name": "r²SCAN+U (U = 2.3 eV on Co)", "program": "dft", "known_error": "In our tests on 74 crystals, none a known magnet or with a U, 83 quadrupole couplings lay typically 10% from the measured ones, but small ones can be far off, and in four salts with nearly degenerate d orbitals Fe's Mössbauer splittings were mostly 1.6 to 3 times too large."}, "notes": ["The gradients are for atoms at rest. Vzz is the tensor's principal value of largest size. A coupling is the size of eQVzz/h, for the isotope's tabulated quadrupole moment Q (Stone, IAEA, INDC(NDS)-0833, 2021). A site's number counts its element's sites in the structure's order.", "The gradients are those of the magnetic state, whose order, uneven filling of the orbitals or slight distortion can give a site a gradient or an asymmetry that the structure's symmetry forbids. Where it makes a site's atoms differ, the largest is given. An NQR line leaves out the hyperfine field of that order, which would split it.", "The remaining notes are on the crystal's structure and ground state.", "In our tests on oxides, the gap in r²SCAN with a U missed measured ones by 0.5 eV on average, and was about as often too wide as too narrow.", "r²SCAN+U can choose the wrong magnetic order, or give one to a crystal that really has none."], "caution": "The crystal's structure or ground state is in some doubt; see the notes after the results.", "structure": {"cell": {"a": 7.699, "b": 5.089, "c": 7.319, "beta": 94.97}, "sites": [["Sr", "2a", 0, 0, 0], ["Co", "2c", 0, 0, 0.5], ["P", "4i", 0.3721, 0, 0.7037], ["O", "4i", 0.2349, 0, 0.5371], ["O", "4i", 0.3105, 0, 0.894], ["O", "8j", 0.0133, 0.2505, 0.3114]], "relaxed_in": "r²SCAN+U (U = 2.3 eV on Co)", "starting_structure": "a calculated one from the Alexandria database"}, "values": {"sites": {"Sr": {"Vzz_1e21_V_per_m2": -8.99, "asymmetry": 0.14, "isotope": "87Sr", "quadrupole_coupling_size_MHz": 66.3, "highest_NQR_line_MHz": 11.0}, "Co": {"Vzz_1e21_V_per_m2": -11.0, "asymmetry": 0.3, "Vzz_axis": "at 82° to its shortest bond (to O)", "isotope": "59Co", "quadrupole_coupling_size_MHz": 112, "highest_NQR_line_MHz": 23.8}, "P": {"Vzz_1e21_V_per_m2": -2.43, "asymmetry": 0.34}, "O1": {"Vzz_1e21_V_per_m2": 11.1, "asymmetry": 0.12, "isotope": "17O", "quadrupole_coupling_size_MHz": 6.87, "highest_NQR_line_MHz": 2.06}, "O2": {"Vzz_1e21_V_per_m2": 7.67, "asymmetry": 0.16, "isotope": "17O", "quadrupole_coupling_size_MHz": 4.75, "highest_NQR_line_MHz": 1.42}, "O3": {"Vzz_1e21_V_per_m2": 11.3, "asymmetry": 0.7, "isotope": "17O", "quadrupole_coupling_size_MHz": 6.99, "highest_NQR_line_MHz": 1.94}}}, "ground_state": {"method": "r²SCAN+U", "program": "dft", "energy_above_hull_meV_per_atom": 88, "magnetic_order": "antiferromagnetic"}, "notes_on_the_results": {"notes": ["By Löwdin's projections, Co's d orbitals hold 7.02 electrons, and dxy + dx²−y² − (dxz + dyz)/2 − dz² is −0.38, with z along the axis of Vzz. These counts move charge from anions to cations, so they compare only between sites with like neighbours, and to about 0.03 electron. A positive imbalance makes Vzz more positive, but uneven p orbitals, which aren't counted, often outweigh it.", "The remaining notes are on the crystal's structure and ground state.", "The electrons with a U may settle in several states, and this is the lowest that a search found in this cell."]}, "run_times": {"this_property": ["r²SCAN+U single point with electric field gradients (24 atoms, 192 k-points, spin-polarised): 55 s on 16 vCPUs (AMD EPYC).", "r²SCAN+U single point (24 atoms, 192 k-points, spin-polarised): 59 s on 16 vCPUs (AMD EPYC).", "Together these used 30 vCPU-minutes."]}}